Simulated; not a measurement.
{"formula": "TaTe4", "space_group": "P4/ncc", "property": "orbital make-up of the electronic states", "method": {"name": "r²SCAN+rVV10, with Löwdin's projections of the states", "program": "our DFT code", "known_error": "In our tests on 61 crystals, our DFT code and VASP agreed within 0.05 eV on a centre and 1 point on a share nine times in ten, but another choice of orbitals often changes a share by 10 to 60% of itself, and typically moves a centre by 0.1 eV, or by 0.3 for an early metal's d and 0.7 for a metal's p."}, "notes": ["Our DFT code projects the states on free atoms' orbitals, made orthogonal by Löwdin's method, and our own script averages over energy, so counts and shares are approximate.", "A shell's centre is the mean energy of the middle 80% of its filled states, over all its element's atoms, and its marks are the means around their 10% and 90% points. Its count includes its share of the bonds, so a formally empty shell has one too.", "Energies are from the Fermi level, and states are counted down to −17 eV. A shell may have gaps between its marks, so its centre is a mean and needn't be a level. Weight in a distant band can pull a mark far out, and the centre too.", "Densities of states are of both spins, and are converged to about 5%, except beside narrow peaks and in dips. Those at the Fermi level are averaged over about 0.1 eV, so beside a steep edge they take in its tail.", "The rest of the states lies in shells that aren't named, such as most elements' outer s, or in no orbital, as between the atoms. Most metals' empty p shells aren't projected on, so their neighbours' counts and shares take in part of that weight.", "These states are calculated without spin–orbit coupling, which would split Ta 5d and Te 5p."], "values": {"filled_shells": {"Ta 5d": {"electrons_per_atom": 4.1, "centre_eV": -2.9, "lower_mark_eV": null, "upper_mark_eV": -0.9}, "Te 5s": {"electrons_per_atom": 1.9, "centre_eV": -11.64, "lower_mark_eV": -13.4, "upper_mark_eV": -7.0}, "Te 5p": {"electrons_per_atom": 4.1, "centre_eV": -3.39, "lower_mark_eV": -6.4, "upper_mark_eV": -1.2}}, "states_at_the_fermi_level_per_eV_per_atom": 0.15, "mean_states_per_eV_per_atom_in_ranges_from_the_fermi_level": {"−1.5 to 0 eV": 0.5, "−0.3 to 0 eV": 0.12, "0 to 0.3 eV": 0.14, "0 to 1.5 eV": 0.42}, "shares_at_the_fermi_level_percent": {"Te 5p": 64, "Ta 5d": 27, "Te 5s": 6, "the rest": 4}, "states_at_the_fermi_level_per_eV_per_atom_of_its_element": {"Ta 5d": 0.2, "Te 5s": 0.011, "Te 5p": 0.12}}, "structure": {"origin_choice": 2, "cell": {"a": 9.272, "c": 20.661}, "sites": [["Ta", "4c", 0.25, 0.25, 0.0684], ["Ta", "4c", 0.25, 0.25, 0.2642], ["Ta", "4c", 0.25, 0.25, 0.4152], ["Te", "16g", 0.0062, 0.1652, 0.3354], ["Te", "16g", 0.0112, 0.1572, 0.9967], ["Te", "16g", 0.0355, 0.1533, 0.6662]], "relaxed_in": "r²SCAN+rVV10", "starting_structure": "a calculated one from the Materials Project"}, "ground_state": {"method": "r²SCAN+rVV10", "program": "our DFT code", "energy_above_hull_meV_per_atom": 0, "magnetic_order": "none"}, "notes_on_the_results": {"notes": ["Part of Ta 5d lies far down, among the s bands, which pull its lower mark down to −8.1 eV, so that isn't given as a value.", "Within 1.5 eV of the Fermi level the density of states, per eV and atom and averaged over about 0.1 eV, is highest (1.22) at the lower end of that range. Within 1.5 eV of the Fermi level it is lowest (0.074) at −0.35 eV."]}, "run_times": {"this_property": ["Our DFT code, r²SCAN+rVV10 single point with density of states (60 atoms, 48 k-points, 196-point k-mesh for the density of states): 20 min on 16 vCPUs (AMD EPYC)."]}}